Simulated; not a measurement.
{"material": "amorphous SiO₂/largely crystalline HfO₂ with an oxide layer of 50% Ga and 50% Po", "family": "dipole layers between amorphous silica and largely crystalline hafnia", "design": {"dopant": "Ga", "codopant": "Po", "share": 50}, "added_cations_1e14_per_cm2": {"Ga": 3.63, "Po": 3.63}, "method": "Learned potentials made this structure. NEP89 quenched the two films, and PET-MAD relaxed them, and then, with every mass set to 25 u, melted the middle of the stack at 5000 K, held it at 3200 K for 4.5 ps, cooled it to 1400 K in 9 ps and then to 100 K, and relaxed it. r²SCAN at 500 eV (PAW, Γ point, dipole correction) then relaxed it for up to 12 steps, towards 0.12 eV/Å. Atoms tagged 0 stayed where the potentials put them, and those tagged 2 moved as one body. The undoped stacks' and crystalline oxides' values were calculated beforehand in the DFT code, with the same PAW files. A threshold shift is the vacuum step of a blank, which is the same stack with a layer of HfO₂, less this stack's.", "check_against_measurements": "This method missed its check: for six elements, differences between mean shifts were 0.32 V off, where 0.25 was allowed and predicting no change gives 0.44. That supports a large change's direction, and not its size. The other quantities are unchecked. No measured shift was compared for Ga. No measured shift was compared for Po.", "limits": "There is no silicon channel, gate metal or fixed charge, and the layer was put at the interface by hand. The potentials have no explicit long-range electrostatics. PET-MAD's energies favour large dipoles more than r²SCAN's do, so it probably exaggerates differences between layers. The slab's free faces can set its gap. The melt's height is fixed by an assumed volume for each oxide, which the added thickness mostly repeats.", "note": "This is one small glass. Its step scatters from glass to glass by 0.6 to 1.2 V, depending on the layer, so only the mean of many is a prediction. A state's shares are as the DFT code divides it among the atoms, and another division would give other shares.", "zero_of_the_shifts": "The blank only adds HfO₂ to HfO₂, which should shift nothing, yet its vacuum step lies 0.26 ± 0.05 V from that of the stack with no layer, for an unknown cause. So the zero of these shifts is unsure by about that much, and those from the blank were mostly more negative than the measured ones.", "threshold_shift_of_all_cells_V": {"mean": -0.516, "standard_error": 0.066, "cells": 127, "mean_from_the_stack_with_no_layer": -0.252}, "r2SCAN": {"vacuum_step_hafnia_less_silica_eV": -0.08, "slab_gap_eV": 3.076, "highest_filled_state_shares": {"Si": 0.0, "O": 0.95, "Hf": 0.05, "Ga": 0.0, "Po": 0.0}, "lowest_empty_state_shares": {"Si": 0.02, "O": 0.5, "Hf": 0.05, "Ga": 0.02, "Po": 0.41}, "threshold_shift_V": -1.324, "largest_force_left_eV_per_angstrom": 1.229, "dopants": {"Ga": {"effective_coordination_number": 4.47, "oxygen_bond_angstrom": 1.892, "share_of_its_oxygens_on_Si": 0.06, "share_of_its_oxygens_on_Hf": 0.88}, "Po": {"effective_coordination_number": 3.25, "oxygen_bond_angstrom": 2.051, "share_of_its_oxygens_on_Si": 0.25, "share_of_its_oxygens_on_Hf": 0.58}}, "Si_O_Si_bridges": 45, "oxygens_on_one_Si": 6, "O_O_bonds": 0}, "structure_from_the_learned_potentials": {"cell_angstrom": [10.5, 10.5, 29.0], "elements": "Si O Si O O Si Si O Si O O O O Si O Si O O O O Si O Si O O Si Si Si O O O O Si O O Si O O O Si O O O Si O Si O O O O O O O Si Si O O O O O O O Si Si Si O Si O O Si O O O Hf O O O Hf Hf O Hf O O O O O O O O O O Hf O O O Hf O O O Hf O O O O O Hf O O O Hf O Hf O Hf Hf O Hf O O O O O Hf Hf O Hf Hf O O O Hf O Hf Hf O O Hf O O O Hf O Hf Hf O O Ga O O Po O O O O Ga O Po Ga Ga O O O Po Po O O", "tags": "0000110001101111111110100001111010101101010011010100110011100000000011001221112122121221222111111121221122212212212212111222111122122112212221111111111111111111111111", "positions_angstrom": [[4.75, 7.036, 8.667], [2.42, 5.132, 5.921], [0.911, 1.338, 6.186], [9.968, 1.146, 5.417], [8.094, 0.092, 11.893], [7.346, 5.668, 9.307], [4.015, 5.354, 6.299], [6.361, 6.863, 8.877], [9.177, 10.267, 5.85], [10.291, 7.956, 9.934], [5.479, 0.518, 11.874], [8.077, 5.046, 8.02], [2.605, 5.62, 15.126], [4.095, 0.908, 11.095], [6.653, 4.51, 10.224], [0.315, 8.009, 11.485], [2.632, 4.347, 10.549], [10.202, 6.617, 12.115], [4.484, 1.032, 9.507], [2.086, 8.924, 9.277], [1.614, 4.786, 9.391], [4.184, 5.686, 7.908], [2.973, 8.584, 10.582], [8.884, 2.545, 8.132], [4.571, 6.675, 5.511], [6.017, 2.934, 6.274], [1.333, 4.062, 6.515], [6.915, 1.057, 11.386], [1.921, 7.831, 11.596], [1.679, 9.44, 14.76], [3.29, 9.996, 11.325], [9.097, 10.41, 7.49], [9.611, 5.474, 11.052], [2.568, 8.235, 5.53], [1.371, 3.785, 12.915], [8.727, 3.839, 7.159], [10.33, 9.424, 12.032], [7.036, 1.086, 9.76], [7.56, 3.459, 6.069], [7.229, 4.102, 11.7], [10.188, 4.301, 6.521], [3.375, 2.199, 11.777], [1.618, 2.688, 5.68], [0.97, 7.788, 8.883], [1.707, 6.351, 8.958], [9.677, 0.352, 11.551], [4.386, 8.223, 7.607], [10.261, 1.51, 12.472], [6.209, 0.022, 7.526], [9.834, 0.71, 9.953], [0.701, 8.116, 7.348], [10.209, 9.089, 5.33], [0.111, 4.74, 10.027], [2.738, 3.736, 12.08], [6.171, 10.5, 5.896], [0.667, 1.459, 7.786], [8.457, 6.312, 10.278], [3.791, 4.727, 12.879], [4.167, 7.572, 10.111], [5.818, 1.536, 5.434], [7.659, 10.104, 5.32], [1.819, 3.884, 8.036], [4.148, 8.184, 5.984], [5.887, 1.155, 8.635], [1.2, 8.951, 6.044], [4.926, 4.071, 5.881], [9.696, 1.158, 8.376], [5.078, 9.391, 5.394], [8.849, 4.313, 11.837], [3.856, 5.818, 14.089], [1.77, 10.483, 6.056], [5.759, 2.565, 7.845], [9.557, 0.534, 19.776], [4.403, 2.374, 23.256], [0.402, 9.378, 21.667], [6.937, 3.877, 19.877], [3.832, 8.868, 18.716], [5.476, 9.485, 19.617], [7.069, 7.624, 22.153], [1.399, 9.608, 17.754], [4.405, 5.873, 23.255], [3.26, 0.625, 23.678], [4.032, 0.393, 16.426], [5.702, 7.623, 23.625], [1.678, 2.314, 18.108], [0.405, 5.876, 21.667], [5.653, 9.377, 21.669], [9.334, 8.444, 14.768], [0.45, 4.124, 23.622], [8.179, 2.374, 21.864], [8.181, 5.875, 21.862], [2.832, 4.139, 18.515], [6.817, 7.96, 19.921], [9.162, 9.314, 17.776], [6.414, 9.903, 17.799], [8.088, 3.939, 18.288], [10.036, 0.707, 15.58], [1.598, 0.526, 19.98], [8.509, 4.125, 23.675], [0.024, 5.827, 19.586], [5.65, 2.376, 21.669], [3.261, 7.625, 23.677], [1.605, 7.701, 19.81], [4.13, 3.974, 19.932], [0.4, 2.373, 21.664], [9.654, 2.373, 23.252], [3.258, 4.125, 23.68], [8.582, 3.067, 14.488], [5.7, 4.124, 23.625], [9.657, 9.374, 23.256], [3.914, 5.897, 17.815], [9.654, 5.873, 23.252], [0.453, 0.626, 23.624], [6.92, 4.137, 14.743], [1.818, 4.125, 22.151], [2.931, 9.376, 21.865], [2.87, 0.626, 18.213], [5.653, 5.874, 21.668], [6.872, 0.62, 20.02], [9.559, 7.679, 19.773], [1.511, 4.032, 20.072], [8.511, 0.626, 23.68], [4.405, 9.375, 23.254], [7.068, 0.625, 22.154], [6.652, 2.06, 17.817], [0.203, 9.349, 19.538], [0.046, 9.386, 16.053], [7.021, 2.541, 11.955], [2.928, 2.376, 21.867], [2.932, 5.874, 21.865], [5.404, 2.538, 19.561], [5.701, 0.626, 23.626], [1.817, 0.624, 22.15], [2.521, 7.48, 17.907], [8.085, 6.026, 14.912], [8.18, 9.375, 21.871], [1.819, 7.625, 22.151], [4.316, 0.77, 19.579], [8.51, 7.622, 23.679], [0.452, 7.626, 23.623], [7.067, 4.125, 22.151], [5.713, 2.606, 14.957], [8.076, 0.587, 18.366], [0.216, 2.308, 19.547], [3.98, 8.187, 16.22], [6.762, 4.513, 16.823], [5.219, 1.863, 16.476], [6.325, 8.84, 14.829], [9.594, 4.025, 19.747], [0.585, 5.961, 14.966], [0.924, 7.434, 16.456], [8.846, 5.856, 18.239], [6.573, 4.917, 12.899], [0.183, 4.312, 15.929], [8.033, 7.502, 18.596], [6.588, 7.257, 17.284], [10.468, 2.397, 14.383], [5.776, 8.731, 16.583], [5.484, 5.827, 16.896], [9.219, 2.262, 17.999], [1.469, 5.695, 18.208], [4.146, 2.7, 17.746], [3.637, 9.254, 14.479], [7.73, 7.661, 13.861], [5.171, 5.577, 15.048], [3.851, 7.364, 13.526]]}, "structure_after_r2SCAN": {"cell_angstrom": [10.5, 10.5, 29.0], "elements": "Si O Si O O Si Si O Si O O O O Si O Si O O O O Si O Si O O Si Si Si O O O O Si O O Si O O O Si O O O Si O Si O O O O O O O Si Si O O O O O O O Si Si Si O Si O O Si O O O Hf O O O Hf Hf O Hf O O O O O O O O O O Hf O O O Hf O O O Hf O O O O O Hf O O O Hf O Hf O Hf Hf O Hf O O O O O Hf Hf O Hf Hf O O O Hf O Hf Hf O O Hf O O O Hf O Hf Hf O O Ga O O Po O O O O Ga O Po Ga Ga O O O Po Po O O", "tags": "0000110001101111111110100001111010101101010011010100110011100000000011001221112122121221222111111121221122212212212212111222111122122112212221111111111111111111111111", "positions_angstrom": [[4.75, 7.036, 8.667], [2.42, 5.132, 5.921], [0.911, 1.338, 6.186], [9.968, 1.146, 5.417], [8.148, 0.254, 11.949], [7.316, 5.646, 9.292], [4.015, 5.354, 6.299], [6.361, 6.863, 8.877], [9.177, 10.267, 5.85], [10.269, 7.828, 9.906], [5.498, 0.436, 11.84], [8.077, 5.046, 8.02], [2.995, 5.003, 15.085], [4.107, 0.78, 11.056], [6.567, 4.486, 10.16], [0.258, 7.864, 11.471], [2.657, 4.323, 10.551], [10.214, 6.423, 12.063], [4.486, 0.918, 9.469], [2.047, 8.933, 9.317], [1.67, 4.793, 9.378], [4.184, 5.686, 7.908], [2.936, 8.508, 10.594], [8.884, 2.545, 8.132], [4.571, 6.675, 5.511], [6.017, 2.934, 6.274], [1.333, 4.062, 6.515], [6.904, 1.09, 11.409], [1.875, 7.761, 11.598], [2.071, 9.236, 14.594], [3.337, 9.871, 11.349], [9.097, 10.41, 7.49], [9.613, 5.325, 10.968], [2.568, 8.235, 5.53], [1.53, 3.732, 12.962], [8.727, 3.839, 7.159], [10.153, 9.244, 11.971], [7.025, 1.155, 9.78], [7.56, 3.459, 6.069], [7.228, 4.074, 11.592], [10.188, 4.301, 6.521], [3.31, 2.041, 11.661], [1.618, 2.688, 5.68], [0.97, 7.788, 8.883], [1.765, 6.367, 8.959], [9.724, 0.276, 11.533], [4.386, 8.223, 7.607], [10.578, 1.245, 12.455], [6.209, 0.022, 7.526], [9.834, 0.667, 9.935], [0.701, 8.116, 7.348], [10.209, 9.089, 5.33], [0.144, 4.712, 9.918], [2.836, 3.595, 12.029], [6.171, 10.5, 5.896], [0.667, 1.459, 7.786], [8.419, 6.218, 10.315], [4.103, 4.32, 12.778], [4.138, 7.52, 10.106], [5.818, 1.536, 5.434], [7.659, 10.104, 5.32], [1.819, 3.884, 8.036], [4.148, 8.184, 5.984], [5.887, 1.155, 8.635], [1.2, 8.951, 6.044], [4.926, 4.071, 5.881], [9.696, 1.158, 8.376], [5.078, 9.391, 5.394], [8.871, 4.036, 11.562], [4.192, 5.377, 14.028], [1.77, 10.483, 6.056], [5.759, 2.565, 7.845], [10.211, 0.024, 19.462], [5.073, 1.851, 23.022], [1.072, 8.855, 21.434], [7.542, 3.34, 19.649], [4.563, 8.33, 18.331], [6.151, 8.951, 19.401], [7.739, 7.101, 21.92], [1.954, 9.083, 17.545], [5.075, 5.35, 23.021], [3.93, 0.102, 23.444], [4.908, -0.398, 16.203], [6.372, 7.1, 23.392], [2.189, 1.758, 17.847], [1.075, 5.353, 21.434], [6.323, 8.854, 21.436], [9.723, 7.992, 14.63], [1.12, 3.601, 23.389], [8.849, 1.851, 21.631], [8.851, 5.352, 21.629], [3.39, 3.593, 18.238], [7.487, 7.454, 19.697], [9.664, 8.675, 17.616], [7.07, 9.46, 17.621], [8.658, 3.529, 18.063], [10.204, 0.205, 15.628], [2.262, 0.012, 19.751], [9.179, 3.602, 23.442], [0.6, 5.357, 19.38], [6.32, 1.852, 21.435], [3.931, 7.102, 23.443], [2.262, 7.199, 19.569], [4.756, 3.433, 19.583], [1.07, 1.85, 21.431], [10.324, 1.85, 23.018], [3.928, 3.602, 23.447], [8.884, 2.626, 14.417], [6.37, 3.6, 23.391], [10.327, 8.85, 23.022], [4.425, 5.384, 17.623], [10.324, 5.35, 23.019], [1.123, 0.102, 23.391], [7.243, 3.785, 14.59], [2.488, 3.602, 21.918], [3.601, 8.852, 21.632], [3.466, 0.099, 18.086], [6.323, 5.351, 21.434], [7.539, 0.126, 19.784], [10.19, 7.176, 19.595], [2.142, 3.502, 19.815], [9.181, 0.103, 23.446], [5.075, 8.852, 23.021], [7.738, 0.102, 21.92], [7.221, 1.588, 17.569], [0.817, 8.807, 19.358], [0.504, 8.842, 15.888], [6.833, 2.579, 12.001], [3.598, 1.852, 21.633], [3.602, 5.35, 21.632], [6.019, 1.978, 19.35], [6.371, 0.103, 23.393], [2.487, 0.101, 21.917], [3.03, 6.948, 17.635], [8.513, 5.57, 14.833], [8.85, 8.852, 21.638], [2.489, 7.101, 21.918], [4.933, 0.197, 19.43], [9.18, 7.099, 23.446], [1.122, 7.103, 23.39], [7.737, 3.601, 21.918], [6.057, 2.232, 14.791], [8.693, 0.117, 18.089], [0.783, 1.839, 19.319], [4.23, 7.614, 15.922], [7.198, 4.077, 16.652], [5.836, 1.284, 16.274], [6.581, 8.372, 14.725], [10.18, 3.574, 19.52], [1.001, 5.333, 14.781], [1.39, 6.932, 16.175], [9.384, 5.437, 18.003], [6.866, 4.967, 12.85], [0.518, 3.75, 15.831], [8.644, 7.145, 18.27], [6.989, 6.982, 17.063], [10.714, 1.881, 14.487], [5.914, 8.491, 16.52], [6.023, 5.487, 16.772], [9.773, 1.852, 17.799], [1.982, 5.168, 17.938], [4.598, 1.926, 17.517], [3.997, 8.754, 14.279], [8.039, 7.217, 13.856], [5.545, 5.204, 14.936], [3.961, 6.873, 13.372]]}, "run_times": ["melt and quench of 2 cells with the learned potential PET-MAD, 64 runs (166 atoms): 2,006 to 6,921 s each on 4 vCPUs (AMD EPYC, Intel Xeon).", "r²SCAN relaxation, 128 runs (166 atoms): 451 to 1,874 s each on 16 vCPUs (AMD EPYC, Intel Xeon).", "HSE06 single point, 4 runs (166 atoms): 658 to 1,834 s each on 16 vCPUs (AMD EPYC, Intel Xeon)."]}